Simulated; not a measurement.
{"title": "Al dissolved in HfN", "series": ["Al in conducting nitrides, between the sites", "Al in conducting nitrides, on a metal's site", "Al in conducting nitrides, on a non-metal's site", "Guests in HfN, between the sites", "Guests in HfN, on the Hf site", "Guests in HfN, on the N site"], "method": "Plane-wave PAW DFT in our DFT code, in a neutral periodic cell of the ideal crystal, of fixed size, at 0 K, with no zero-point energy or spin–orbit coupling. The learned potential PET-OMat-S 1.0 proposed starting structures, and gives none of the values. r²SCAN relaxed them with quicker settings: a 2×2×2 k-mesh, a smearing of 0.2 eV, coarser grids, larger cores for a host's late metals, and plane waves that fade out around 390 eV. r²SCAN's energies are single points at those structures, on a 6×6×6 mesh (interpolated from a coarser one) with that cutoff at 510 eV and a search for lower electronic and magnetic states, and are extrapolated from a smearing of 0.1 eV to none. PBEsol, RPBE and optB86b-vdW gave single points on the coarse mesh, with spin only where r²SCAN has moments and with those structures stretched to each one's own lattice, and take r²SCAN's correction for the mesh.", "definitions": "A solution energy is that of putting one guest atom in the crystal, and is positive where that costs energy. The guest comes from face-centred cubic Al. A removed host atom goes to a reservoir at either of two limits. Each is where the host meets that pure element (hexagonal close-packed Hf; N₂ gas) or, if that comes first, where the other element's vacancies cost nothing. Each method has its own limits, which are named as in r²SCAN. These are outer bounds, which ignore antisites, the host's other compounds and any that the guest would form. A relaxation volume is by how much the defect would swell a free crystal, from the cell's pressure. The strain energy is roughly what that swelling would take off the solution energy, and hasn't been taken off. A route's highest saddle includes the making of any vacancy, and so is its activation energy in equilibrium, along its easiest direction. Routes and sites that aren't listed aren't compared, and may be lower.", "known_errors": "These solution energies haven't been checked against measurements. Interstitials' barriers in compounds haven't been checked against measurements. In compounds, activation energies were on average 51% off the measured ones, and 9 of 10 were too high. That misses our mark for the values. In tests, a final mesh 1.6 times as dense moved 9 solution energies by 0.03 eV on average (0.9% of their size, and 0.06 eV at most). Cells of twice the size moved 15 solution energies by 0.05 eV on average (1.4% of their size, and 0.19 eV at most). VASP in our DFT code's place moved 9 solution energies by 0.01 eV on average (0.3% of their size, and 0.03 eV at most).", "host": {"name": "HfN", "structure": "rock salt", "space_group": "Fm-3m (225)", "r²SCAN lattice constants, Å": [4.526, 4.526, 4.526], "r²SCAN bulk modulus, GPa": 282, "supercell": "128 sites, at least 12.8 Å from their images", "formation energy, eV per atom": {"r²SCAN": -1.88, "PBEsol": -1.88, "RPBE": -1.46, "optB86b-vdW": -1.88}, "r²SCAN mean Bader charges, e": {"Hf": 2.02, "N": -2.02}, "r²SCAN chemical potentials, in eV from the pure elements'": {"Hf-rich (where N vacancies cost nothing)": {"Hf": -0.43, "N": -3.33}, "N-rich (where Hf vacancies cost nothing)": {"Hf": -1.31, "N": -2.44}}}, "sites": {"on the Hf site": {"solution energy, eV": {"against pure Hf": {"r²SCAN": 2.1, "PBEsol": 2.19, "RPBE": 1.99, "optB86b-vdW": 2.1}, "Hf-rich (where N vacancies cost nothing)": {"r²SCAN": 1.67, "PBEsol": 1.85, "RPBE": 1.62, "optB86b-vdW": 1.79}, "N-rich (where Hf vacancies cost nothing)": {"r²SCAN": 0.79, "PBEsol": -0.05, "RPBE": 0.85, "optB86b-vdW": 0.13}}, "agreement": "r²SCAN, PBEsol, RPBE and optB86b-vdW put its value against pure Hf from 1.99 to 2.19 eV, a spread of 10% of r²SCAN's value.", "in r²SCAN": {"guest's nearest atoms' distances, Å": {"N": [2.12, 2.12, 2.12, 2.12, 2.12, 2.13]}, "guest's Bader charge, e": 2.52, "guest's Bader volume, Å³": 3.7, "guest's moment, μB": 0.0, "relaxation volume, Å³": -5.0, "those distances in the perfect crystal, Å": {"N": [2.26, 2.26, 2.26, 2.26, 2.26, 2.26]}, "guest's distance from the site, Å": 0.0, "largest move of a host atom, Å": 0.14, "strain energy of the fixed cell, eV": 0.02, "atoms around the guest (x y z from it, Å)": "N 2.12 0.00 0.00; N 0.00 0.00 -2.12; N 0.00 2.12 0.00; N 0.00 -2.12 0.00; N -2.12 0.00 0.00; N 0.00 0.00 2.12; Hf 2.26 0.00 -2.26; Hf 0.00 2.26 -2.26; Hf 2.26 -2.26 0.00; Hf -2.26 2.26 0.00; Hf 0.00 -2.26 2.26; Hf -2.26 0.00 2.26; Hf 2.26 2.26 0.00; Hf 0.00 -2.26 -2.26; Hf -2.26 -2.26 0.00; Hf 2.26 0.00 2.26; Hf -2.26 0.00 -2.26; Hf 0.00 2.26 2.26"}}, "on the N site": {"solution energy, eV": {"against pure N": {"r²SCAN": 8.5, "PBEsol": 8.57, "RPBE": 7.45, "optB86b-vdW": 8.4}, "Hf-rich (where N vacancies cost nothing)": {"r²SCAN": 5.17, "PBEsol": 5.17, "RPBE": 4.91, "optB86b-vdW": 4.96}, "N-rich (where Hf vacancies cost nothing)": {"r²SCAN": 6.06, "PBEsol": 7.06, "RPBE": 5.67, "optB86b-vdW": 6.62}}, "agreement": "r²SCAN, PBEsol, RPBE and optB86b-vdW put its value against pure N from 7.45 to 8.57 eV, a spread of 13% of r²SCAN's value.", "in r²SCAN": {"guest's nearest atoms' distances, Å": {"Hf": [2.41, 2.41, 2.41, 2.41, 2.41, 2.41]}, "guest's Bader charge, e": -0.72, "guest's Bader volume, Å³": 14.7, "guest's moment, μB": 0.0, "relaxation volume, Å³": 14.9, "those distances in the perfect crystal, Å": {"Hf": [2.26, 2.26, 2.26, 2.26, 2.26, 2.26]}, "guest's distance from the site, Å": 0.0, "largest move of a host atom, Å": 0.15, "strain energy of the fixed cell, eV": 0.13, "atoms around the guest (x y z from it, Å)": "Hf -2.41 0.00 0.00; Hf 2.41 0.00 0.00; Hf 0.00 0.00 2.41; Hf 0.00 2.41 0.00; Hf 0.00 -2.41 0.00; Hf 0.00 0.00 -2.41; N 2.31 0.00 -2.31; N -2.31 2.31 0.00; N 0.00 2.31 -2.31; N 0.00 -2.31 2.31; N -2.31 0.00 2.31; N 2.31 -2.31 0.00; N 2.31 2.31 0.00; N -2.31 0.00 -2.31; N 0.01 -2.31 -2.31; N -0.01 2.31 2.31; N 2.31 -0.01 2.31; N -2.31 -2.31 0.01"}}, "added, as an interstitial": {"solution energy, eV": {"r²SCAN": 9.13, "PBEsol": 9.38, "RPBE": 8.59, "optB86b-vdW": 9.08}, "agreement": "r²SCAN, PBEsol, RPBE and optB86b-vdW put it from 8.59 to 9.38 eV, a spread of 9% of r²SCAN's value.", "in r²SCAN": {"form": "The guest is on a site of N, 0.04 Å from its centre. An atom of N lies off the sites, 1.76 Å from the guest.", "guest's nearest atoms' distances, Å": {"N": [1.76]}, "guest's Bader charge, e": 0.02, "guest's Bader volume, Å³": 12.1, "guest's moment, μB": 0.0, "relaxation volume, Å³": 24.0, "atoms around the guest (x y z from it, Å)": "N -1.02 -1.02 1.02; Hf -0.02 -0.02 -2.41; Hf 2.41 -0.02 0.02; Hf -0.02 2.41 0.02; Hf 0.02 -2.47 -0.04; Hf -2.47 0.02 -0.03; Hf 0.03 0.03 2.47; N 2.29 -0.03 -2.28; N -0.03 2.29 -2.28; N 2.29 2.29 0.03; N 2.28 -2.35 0.02; N 2.28 -0.03 2.35; N -2.35 2.28 0.02; N -0.03 2.28 2.35; N -0.02 -2.35 -2.29; N -2.35 -0.02 -2.29; N 0.13 -2.46 2.46; N -2.46 0.13 2.46; N -2.47 -2.47 -0.14", "strain energy of the fixed cell, eV": 0.34}}}, "compared": {"Hf-rich (where N vacancies cost nothing)": {"lowest of these sites": {"r²SCAN": "Hf site", "PBEsol": "Hf site", "RPBE": "Hf site", "optB86b-vdW": "Hf site"}, "each route's highest saddle over the guest on its lowest site, eV": {"as an interstitial": {"r²SCAN": 9.81, "PBEsol": 9.56, "RPBE": 9.22, "optB86b-vdW": 9.37}, "by Hf vacancies": {"r²SCAN": 4.94, "PBEsol": 6.11, "RPBE": 4.45, "optB86b-vdW": 5.75}, "by N vacancies": {"r²SCAN": 5.95, "PBEsol": 5.89, "RPBE": 5.69, "optB86b-vdW": 5.69}}, "lowest of these routes": {"r²SCAN": "by Hf vacancies", "PBEsol": "by N vacancies", "RPBE": "by Hf vacancies", "optB86b-vdW": "by N vacancies"}}, "N-rich (where Hf vacancies cost nothing)": {"lowest of these sites": {"r²SCAN": "Hf site", "PBEsol": "Hf site", "RPBE": "Hf site", "optB86b-vdW": "Hf site"}, "each route's highest saddle over the guest on its lowest site, or in a pair with a vacancy where that lies lower, eV": {"as an interstitial": {"r²SCAN": 10.97, "PBEsol": 11.72, "RPBE": 10.23, "optB86b-vdW": 11.28}, "by Hf vacancies": {"r²SCAN": 4.32, "PBEsol": 4.47, "RPBE": 3.92, "optB86b-vdW": 4.34}, "by N vacancies": {"r²SCAN": 8.87, "PBEsol": 11.84, "RPBE": 8.23, "optB86b-vdW": 10.92}}, "such a pair's depth under the lowest site, with its vacancy paid for and with no clusters, eV": {"on Hf sites": {"r²SCAN": 0.27, "PBEsol": 0.26, "RPBE": 0.24, "optB86b-vdW": 0.25}}, "lowest of these routes": {"r²SCAN": "by Hf vacancies", "PBEsol": "by Hf vacancies", "RPBE": "by Hf vacancies", "optB86b-vdW": "by Hf vacancies"}}}, "run_times": ["r²SCAN relaxation of the perfect supercell, in our DFT code (128 atoms): 129 s on 16 vCPUs (AMD EPYC).", "r²SCAN single points at the full cutoff, on the fine mesh with a search for lower electronic states, and on the coarse mesh, in our DFT code, 5 runs (128 to 129 atoms): 49 to 57 s each on one H100.", "single points in PBEsol, RPBE, optB86b-vdW, in our DFT code, 4 runs (128 to 129 atoms): 206 to 1,303 s each on 8 vCPUs (AMD EPYC, Intel Xeon).", "relaxations of a reference crystal or molecule in each functional, in our DFT code, 8 runs (1 to 2 atoms): 6 to 23 s each on 8 vCPUs (AMD EPYC, Intel Xeon).", "a search for single sites' forms with the learned potential PET-OMat-S 1.0, which only proposes structures, 2 runs (128 atoms): 98 to 103 s each on 4 vCPUs (AMD EPYC).", "r²SCAN relaxations of one site, in our DFT code, 2 runs (128 atoms): 143 to 230 s each on 8 vCPUs (AMD EPYC).", "r²SCAN single points at the full cutoff, on the fine mesh with a search for lower electronic states, and on the coarse mesh, in our DFT code (128 atoms): 1,709 s on 32 vCPUs (Intel Xeon).", "a search for forms and paths with the learned potential PET-OMat-S 1.0, which only proposes structures (129 atoms): 1,004 s on 8 vCPUs (AMD EPYC).", "a stretch of the search for the lowest path, which is many r²SCAN relaxations and elastic bands, in our DFT code, 2 runs (129 atoms): 174 to 3,080 s each on 16 vCPUs (AMD EPYC).", "single points in HSE06, in our DFT code (129 atoms): 88 s on one H200."]}